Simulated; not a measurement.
{"step": "CH2NH* → CHNH* + H*", "face": "θ-CuAl₂(001)", "about": "Part of a network of reactions for the thermal atomic layer deposition of CuAl2 on itself. The slab was cut from the crystal at rev-vdW-DF2's lattice (a = 6.044, c = 4.870 Å), and is 7.1 Å thick, with its lowest 55% of atoms held and Al outermost. In rev-vdW-DF2 it had the lowest surface energy of 29 endings of 9 low-index faces that aren't polar, each in its smallest cell, at chemical potentials midway between those of the film's equilibria with its two neighbouring solids. In rev-vdW-DF2's tests of this slab with Cl, CO and an adatom, a finer k-mesh than the energies' moved an energy of adsorption by up to 0.07 eV (5.8%), a wider cell (where the site was the same) by 0.02 eV (1.8%), and more held layers by 0.10 eV (8.0%), where the percentages are of those energies' mean size. The film is taken to be this form of the crystal, though it may grow in another, or be amorphous.", "method": "Plane-wave PAW DFT in our DFT code. rev-vdW-DF2 made the structures and vibrations, from starts that learned potentials proposed, and r²SCAN+rVV10, optB88-vdW and RPBE are single points on those structures. optB88-vdW is close kin to rev-vdW-DF2, so their agreement shows little, and RPBE has no dispersion, so it binds large fragments too weakly. A star marks what is adsorbed. Each fragment is alone in its cell on a clean face, where a film that grows is crowded and rough. Energies are electronic, with no zero-point energy unless they say so. The slab is Al64Cu24, with its lowest 48 atoms held, in a cell of 1.46 nm² by 22.5 Å, with a dipole correction. Its k-mesh is 3×3 for structures and 3×3 for energies, which are extrapolated from a Gaussian smearing of 0.2 eV. Each energy had a search for lower electronic states. rev-vdW-DF2's also tested for a magnet, and the other methods have spin only where it found one. Wavenumbers are with the slab held still, so by the reduced mass the stretch of a bond to one of its atoms is too low, by up to about half where that atom is much the lighter. Reactants and products are each at their lowest found, and apart, from runs that aren't among those timed here. Free molecules and solids were relaxed in rev-vdW-DF2 too, in cells and meshes of their own, and each method has one cutoff for them and the slab. Atoms count as bonded within 1.22 times the sum of their covalent radii plus 0.1 Å, and hollows of different stacking aren't told apart.", "search": "The learned potential PET-MAD began 18 scans and 40 guesses with the bonds half made, and refined the lowest, which it also tried at 24 other places. Another learned potential climbed from 32 copies of the lowest tops. DFT tried 4 of the lowest paths, and a lower one may exist. Moves between sites and conformers are taken to be faster than the step. One calculator jumped between all these structures, which is the likely cause of any warning on its trajectory's energy.", "known_errors": ["Against 15 barriers of small molecules on Ru, Rh, Ir and NiAl, derived from measurements (three are those of functionals that match molecular beams, one of them RPBE), the mean absolute error was 0.41 eV (46% of the mean size) in rev-vdW-DF2, 0.50 (55%) in r²SCAN+rVV10, 0.35 (39%) in optB88-vdW and 0.16 (18%) in RPBE. On average rev-vdW-DF2 put the 7 from the gas 0.56 eV (77%) too low, the 5 splittings on the surface 0.29 eV (31%) too low and the 3 recombinations 0.28 eV (22%) too high. In rev-vdW-DF2, 29 differences between them of over 0.2 eV (0.87 on average) were 58% off, and 86% had the right sign. So rev-vdW-DF2 missed our pass mark (0.2 eV and 25%, with differences under 50% off and 85% right in sign). RPBE met it. Trends between faces are barely tested. No measured case had a halogen, a precursor or a large ligand, or was on Mo or a silicide.", "A random 162 steps were searched again on PET-MAD alone, about three times as hard and from another seed. In rev-vdW-DF2 its top was over 0.1 eV lower (about 14% of a typical barrier) in 24, and that much higher in 11. Only 10 of the lower ones were converged saddles that lead to the products, and those were at most 0.5 eV lower.", "As a test of the program alone, VASP made r²SCAN+rVV10 single points on the same structures for 1099 steps of smaller fragments without spin. Its barriers differed from our DFT code's by a mean 0.004 eV (0.6% of their mean size), and by at most 0.03."], "outcome": "The top is a saddle that was converged on DFT's forces, with a negative curvature along its mode. DFT relaxations from its two sides gave the structures before and after it. Those could stop at 0.05 eV/Å, so either may be a shelf and no true minimum.", "top_above_the_reactants_eV": {"rev-vdW-DF2": 1.42, "r²SCAN+rVV10": 1.53, "optB88-vdW": 1.4, "RPBE": 1.39, "range": "0.14 eV, 10% of their mean size (0.13 eV without RPBE)"}, "top_above_the_free_molecule_eV": {"rev-vdW-DF2": -1.12, "r²SCAN+rVV10": -1.31, "optB88-vdW": -1.19, "RPBE": -0.51, "range": "0.80 eV, 77% of their mean size (0.19 eV without RPBE)", "signs": "agree"}, "reaction_energy_eV": {"rev-vdW-DF2": 0.88, "r²SCAN+rVV10": 1.1, "optB88-vdW": 0.82, "RPBE": 0.85, "range": "0.28 eV, 31% of their mean size (0.28 eV without RPBE)", "signs": "agree"}, "rates": {"about": "By transition-state theory, at kT/h over the highest in free energy of the top and the two sides, with no tunnelling, diffusion or count of equivalent paths. Where two fragments meet, a constant is per site, and is to be multiplied by both coverages. The adsorbate's atoms vibrate harmonically on a rigid slab, with imaginary modes and those under 50 cm⁻¹ raised to that, which understates the entropy of what is loosely bound.", "°C": [200, 300, 400], "forward": {"rev-vdW-DF2_zero_point_change_to_the_top_eV": -0.17, "rev-vdW-DF2_prefactor_over_the_top_at_300_°C_per_s": "1.6e+13", "log10_rate_constant_per_s": {"rev-vdW-DF2": [-0.3, 2.2, 3.9], "r²SCAN+rVV10": [-1.4, 1.2, 3.1], "optB88-vdW": [0.0, 2.4, 4.0], "RPBE": [0.1, 2.5, 4.1], "range": [1.5, 1.3, 1.0], "range_without_RPBE": [1.4, 1.2, 0.9]}}, "backward": {"rev-vdW-DF2_zero_point_change_to_the_top_eV": 0.02, "rev-vdW-DF2_prefactor_over_the_top_at_300_°C_per_s": "4.4e+12", "log10_rate_constant_per_s": {"rev-vdW-DF2": [6.7, 7.7, 8.4], "r²SCAN+rVV10": [7.8, 8.6, 9.2], "optB88-vdW": [6.2, 7.3, 8.1], "RPBE": [6.7, 7.7, 8.4], "range": [1.6, 1.3, 1.1], "range_without_RPBE": [1.6, 1.3, 1.1]}}, "from_the_gas": {"about": "Of an ideal gas that is trapped at every collision, and then either leaves or takes this step, on 15 sites a nm².", "collisions_per_site_and_s_at_10_Pa": [15000.0, 14000.0, 13000.0], "log10_chance_per_collision": {"rev-vdW-DF2": [0.0, 0.0, 0.0], "r²SCAN+rVV10": [0.0, 0.0, 0.0], "optB88-vdW": [0.0, 0.0, 0.0], "RPBE": [0.0, -0.1, -0.4], "range": [0.0, 0.1, 0.4], "range_without_RPBE": [0.0, 0.0, 0.0]}}}, "in_rev-vdW-DF2": {"apart": {"CH2NH*": "C to 1 Al; N to 2 Al", "CHNH*": "C to 2 Al; N to 1 Al", "H*": "H to 1 Al"}, "along_the_path": {"before": {"eV_against_the_top_on_the_structures_mesh": -1.21, "parting_C1–H3_Å": 1.1, "bonded": "C to 1 Al; N to 2 Al"}, "top": {"eV_against_the_top_on_the_structures_mesh": 0.0, "parting_C1–H3_Å": 1.76, "bonded": "C to 1 Al; H to 1 Al; N to 1 Al"}, "after": {"eV_against_the_top_on_the_structures_mesh": -0.1, "parting_C1–H3_Å": 2.78, "bonded": "C to 1 Al; H to 1 Al; N to 1 Al"}}, "at_the_top": {"bonds_to_the_slab_Å": {"C1–Al(s)": [2.03], "H3–Al(s)": [1.67], "N4–Al(s)": [1.92]}, "own_bonds_Å": {"C1–H2": 1.1, "C1–N4": 1.33, "N4–H5": 1.03}, "bader_charge_e": -1.62, "bader_charges_e": {"C1": -0.04, "H2": 0.04, "H3": -0.57, "N4": -1.4, "H5": 0.35}, "work_function_eV": {"clean": 4.06, "with_it": 3.77}, "largest_move_of_a_slab_atom_Å": 0.44, "wavenumbers_cm-1": "359i 161 268 297 413 523 594 686 896 1140 1282 1346 1488 2959 3350", "structure_Å": "C1 0.00 0.00 1.86; H2 -0.39 -0.39 2.81; H3 0.38 -1.66 1.42; N4 1.17 0.65 1.91; H5 1.68 0.58 2.79; Al(s) -1.12 0.25 0.18; Al(s) 1.19 -2.24 0.09; Al(s) 2.03 1.14 0.26"}}, "notes": ["No barrier was sought between the gas and its adsorbed state."], "run_times": ["a search for a fragment's poses with the learned potential PET-MAD (93 atoms): 245 s on 16 vCPUs (AMD EPYC).", "a search for a step's saddles with the learned potential PET-MAD (93 atoms): 1,462 s on 16 vCPUs (AMD EPYC).", "rev-vdW-DF2 search for a saddle and its ends in our DFT code, with the learned potential PET-MAD choosing the steps, 2 runs (93 atoms): 875 to 1,611 s each on 16 vCPUs (AMD EPYC).", "rev-vdW-DF2 relaxation of a slab in our DFT code (88 atoms): 45 s on 16 vCPUs (AMD EPYC).", "rev-vdW-DF2 single point on a slab in our DFT code, with a search for lower electronic states, 3 runs (88 to 93 atoms): 23 to 333 s each on 16 vCPUs (AMD EPYC).", "r²SCAN+rVV10 single point on a slab in our DFT code, with a search for lower electronic states, 2 runs (88 to 93 atoms): 96 to 158 s each on 16 vCPUs (AMD EPYC).", "optB88-vdW single point on a slab in our DFT code, with a search for lower electronic states, 2 runs (88 to 93 atoms): 29 to 65 s each on 16 vCPUs (AMD EPYC).", "RPBE single point on a slab in our DFT code, with a search for lower electronic states, 2 runs (88 to 93 atoms): 28 to 54 s each on 16 vCPUs (AMD EPYC).", "searches for saddles and their ends with a learned potential, and not DFT (93 atoms): 18 s on one shared H100.", "rev-vdW-DF2 force constants of an adsorbate by finite differences in our DFT code (93 atoms): 921 s on 16 vCPUs (AMD EPYC)."]}